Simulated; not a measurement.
{"formula": "La2ZnMnO6", "space_group": "C2/m", "property": "effective masses", "method": {"name": "r²SCAN+U without spin–orbit coupling or phonons, as the bare bands' conductivity masses, averaged over each edge's carriers at 300 K", "program": "The DFT code and BoltzTraP2 26.3.1", "known_error": "We have no test on magnets, whose masses depend strongly on the functional and the U."}, "notes": ["A carrier's mass is the harmonic mean over directions.", "The distance to the next band is the least at one k-point, among the states within 0.1 eV of the edge.", "The masses are averaged over magnetic domains.", "The moments are held in their order, which a real crystal may have lost at 300 K. Another order, even of nearly the same energy, can halve or double a heavy mass.", "These masses can depend strongly on the U, and with the same U two codes differed by a quarter in one of our tests. Real carriers in such a crystal may hop as small polarons, which are left out.", "The remaining notes are on the crystal's structure and ground state.", "In our tests on oxides, the gap in r²SCAN with a U missed measured ones by 0.5 eV on average, and was about as often too wide as too narrow.", "r²SCAN+U can choose the wrong magnetic order, or give one to a crystal that really has none."], "structure": {"cell": {"a": 9.515, "b": 5.475, "c": 5.561, "beta": 125.34}, "sites": [["La", "4i", 0.2497, 0, 0.7436], ["Zn", "2a", 0, 0, 0], ["Mn", "2d", 0, 0.5, 0.5], ["O", "4i", 0.2608, 0, 0.185], ["O", "8j", 0.0417, 0.2579, 0.3035]], "relaxed_in": "r²SCAN+U (U = 1.7 eV on Mn)", "starting_structure": "a calculated one from the Alexandria database"}, "values": {"electron_mass_mₑ": 1.1, "electron_masses_by_direction_mₑ": {"at 23° from a": 1.1, "at 23° from the normal to the ab plane": 1.1, "along b": 1.2}, "electron_density_of_states_mass_mₑ": 1.1, "effective_density_of_conduction_states_at_300_K_per_cm3": 3e+19, "distance_to_the_next_conduction_band_of_its_spin_eV": 0.64, "hole_mass_mₑ": 1.4, "hole_masses_by_direction_mₑ": {"along b": 0.85, "at 2° from c": 1.2, "at 2° from the normal to the bc plane": 6.9}, "hole_density_of_states_mass_mₑ": 4.2, "effective_density_of_valence_states_at_300_K_per_cm3": 2.1e+20, "distance_to_the_next_valence_band_of_its_spin_eV": 0.0}, "ground_state": {"method": "r²SCAN+U", "program": "dft", "energy_above_hull_meV_per_atom": 0, "magnetic_order": "antiferromagnetic"}, "notes_on_the_results": {"notes": ["The magnetic cell is twice as large as the crystal's primitive cell. That folds the bands, so the next band can be the same one, brought from another wavevector."]}, "run_times": {"this_property": ["r²SCAN+U single point with band energies, 6 runs (20 atoms, 192 k-points, spin-polarised): from 18 s (bands at 1 k-point) to 71 s (bands at 320 k-points) on 16 vCPUs (AMD EPYC), summing to 4.2 min.", "BoltzTraP2, band interpolation and Boltzmann transport (20 atoms, 10 bands, 673 irreducible k-points): 11 s on 4 vCPUs (Intel Xeon).", "Together these used 68 vCPU-minutes."]}}